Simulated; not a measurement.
{"formula": "ScNb2Pt9", "space_group": "P4/mmm", "property": "optical response and colour of a metal", "method": {"name": "r²SCAN", "program": "dft", "known_error": "In our tests on 21 metals, its reflectance near 633 nm missed the measured one by 4 percentage points in the median, but by 19 to 28 in copper, TiN and AuAl₂, and in an earlier test by 38 in VN."}, "notes": ["The spectrum is that of independent particles, without local fields or spin–orbit coupling. The free electrons' damping isn't calculated, but taken as 0.1 eV. The transitions between bands are smeared by 0.1 eV, and their lifetimes, which would smooth peaks and dips, are left out.", "A reflectance is a flat surface's at normal incidence, and the colour is that of its mirror reflection in daylight. They and ε are means over polarisations. The film is free-standing and has that mean ε, and the sunlight is AM1.5G. The sphere is far smaller than the wavelength, and a value for a range is a mean over photon energy.", "The lowest plasmon is taken as the first energy at which ε₁ rises through zero with an ε₂ under 2, or under 5 if that zero is sharp. The strongest peak of energy loss can lie far higher. Over 8 eV ε₁ often grazes zero, so the plasmon can be many eV wide, and another zero could have counted. Its energy hasn't been tested against measurement."], "structure": {"cell": {"a": 3.966, "c": 11.996}, "sites": [["Sc", "1a", 0, 0, 0], ["Nb", "2g", 0, 0, 0.3301], ["Pt", "1c", 0.5, 0.5, 0], ["Pt", "2e", 0, 0.5, 0.5], ["Pt", "2h", 0.5, 0.5, 0.3359], ["Pt", "4i", 0, 0.5, 0.1708]], "relaxed_in": "r²SCAN", "starting_structure": "a calculated one from the Alexandria database"}, "values": {"unscreened_plasma_energy_of_free_electrons_eV": 2.62, "least_unscreened_plasma_energy_over_polarisations_eV": 1.78, "polarisation_of_plasmon_and_onset": "across c", "lowest_plasmon_eV": 12.48, "interband_onset_eV": null, "reflectance_percent": {"450 nm": 61, "550 nm": 59, "633 nm": 58, "650 nm": 57}, "permittivity_at_633_nm": {"ε1": 21, "ε2": 35}, "interband_ε2": {"0.5 eV": 36, "0.75 eV": 22, "1 eV": 36, "1.25 eV": 35, "1.5 eV": 29, "2 eV": 36, "3 eV": 34, "5 eV": 8.3}, "colour_CIELAB": {"L*": 81, "a*": 0, "b*": -2, "C*": 2}, "sunlight_absorbed_by_an_opaque_piece_percent": 42, "daylight_through_a_10_nm_film_percent": 11, "width_of_hyperbolic_range_eV": 0.0, "absorption_of_a_small_sphere_in_water_um2_per_um3": {"400 to 700 nm": 6.5, "700 to 1350 nm": 2.7}, "mean_interband_ε2_from_800_to_2500_nm": 30}, "ground_state": {"method": "r²SCAN", "program": "dft", "energy_above_hull_meV_per_atom": 56, "magnetic_order": "none"}, "notes_on_the_results": {"notes": ["The free electrons' plasma energy is 2.62 eV (3.0 across c and 1.8 along c). The plasmon is given for light polarised across c, where the crystal conducts best. That polarisation's ε₁ first rises through zero at 0.53 eV, but with an ε₂ of 41 that is too damped to count as a plasmon. The lowest zero that is sharp, or has little loss, is the plasmon at 12.48 eV.", "Up to 8 eV, the mean ε₂ of the transitions between bands has local peaks of 38 at 1.1 eV and 36 at 2.6 eV. For light polarised across c, the ε₂ of the transitions between bands is already over 1 at 0.3 eV, the lowest energy that is looked at, so no onset is given. A clear window, in which it stays under 1 just above the plasmon, is looked for only where the plasmon lies under 5 eV.", "The absorption of a small sphere of it in water has no strong, clear peak between 0.5 and 5 eV, but rises to 59 μm² per μm³ by 5 eV. The sphere's plasmon needs ε₁ near −3.5 and a small ε₂.", "From 0.3 eV, the lowest energy that is looked at, to 0.52 eV, ε₁ is negative for one polarisation and positive for another, and that is the widest of several such stretches. But to count as hyperbolic it has to be larger in size than ε₂ in both, and no such range is 0.05 eV wide. Within that stretch it comes nearest at 0.30 eV, where ε is −36 + 82i across c and 27 + 59i along c."]}, "run_times": {"this_property": ["r²SCAN single point with independent-particle optics (12 atoms, 324 k-points, 162-point k-mesh for the optics, 219 bands, k·p interpolation between the k-points): 4.2 min on 4 vCPUs (Intel Xeon)."]}}